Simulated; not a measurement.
{"formula": "CuAg8", "space_group": "C2/m", "property": "relaxed structure and formation energy", "method": {"name": "r²SCAN", "program": "dft", "known_error": "On alloys and other crystals with few anions or none in our tests, it missed measured formation enthalpies by 0.05 eV per atom and volumes by 1.5% on average. Its competing phases and elements may have used any of our builds. Put on one zero, their energies agreed within 0.13 meV per atom in nine of ten, but about one magnetic run in fifty ended in another state."}, "notes": ["A learned potential took the relaxation's first steps, and DFT finished it. No distortion of lower symmetry was looked for, except any that an order of spins or orbitals brings, so the crystal may be unstable against one.", "The hull is built from a list of measured and predicted phases of these elements, in the same method. Most of those were relaxed by a learned potential and then loosely by DFT, which in a few left the potential's cell as it was.", "In our tests the cohesive energies of 22 transition metals missed by 0.4 eV per atom on average, and a compound carries its elements' errors in proportion.", "The states at the Fermi level are averaged over about 0.1 eV.", "A label such as Ag1 counts that element's sites, in the structure's order.", "The formation energy is relative to fcc Cu and fcc Ag."], "structure": {"cell": {"a": 14.781, "b": 2.886, "c": 7.042, "beta": 91.87}, "sites": [["Cu", "2a", 0, 0, 0], ["Ag", "4i", 0.1099, 0, 0.6578], ["Ag", "4i", 0.2219, 0, 0.3292], ["Ag", "4i", 0.339, 0, 0.0068], ["Ag", "4i", 0.4474, 0, 0.6843]], "relaxed_in": "r²SCAN", "before_relaxation": {"source": "a calculated one from the Open Quantum Materials Database", "space_group": "C2/m", "cell": {"a": 15.003, "b": 2.929, "c": 7.108, "beta": 91.02}, "sites": [["Cu", "2a", 0, 0, 0], ["Ag", "4i", 0.1097, 0, 0.6628], ["Ag", "4i", 0.222, 0, 0.3304], ["Ag", "4i", 0.3386, 0, 0.0043], ["Ag", "4i", 0.4471, 0, 0.6806]]}}, "values": {"formation_energy_eV_per_atom": 0.041, "energy_above_hull_meV_per_atom": 41, "cohesive_energy_eV_per_atom": 2.94, "band_gap_eV": 0.0, "states_at_fermi_level_per_eV_per_atom": 0.26, "unenhanced_sommerfeld_coefficient_mJ_per_K2_per_mol_of_atoms": 0.61, "density_g_per_cm3": 10.25, "volume_Å3_per_atom": 16.68, "magnetic_order": "none", "dimensions_of_bonding": 3, "is_polar": false, "nearest_neighbours_Å": {"Cu–Ag": 2.74, "Ag–Ag": 2.81}, "neighbours": {"Cu": "10 Ag (4 at 2.74, 4 at 2.78 and 2 at 2.95 Å) and 2 Cu at 2.89 Å [cuboctahedron]", "Ag1": "11 Ag at 2.81 to 2.91 Å and 1 Cu at 2.95 Å [cuboctahedron]", "Ag2": "12 Ag (2 at 2.87, 7 at 2.89 and 3 at 2.90 Å) [cuboctahedron]", "Ag3": "2 Cu at 2.78 Å and 10 Ag at 2.82 to 3.00 Å [cuboctahedron]", "Ag4": "2 Cu at 2.74 Å and 10 Ag at 2.81 to 3.07 Å [cuboctahedron]"}, "lowest_mixture_of_other_formulas": [{"formula": "Ag", "share_of_atoms": 0.889}, {"formula": "Cu", "share_of_atoms": 0.111}], "energy_above_that_mixture_meV_per_atom": 41}, "notes_on_the_results": {"notes": ["Another structure of this formula, one from OQMD in space group I4/mmm, lies 10 meV per atom below the crystal. That structure has a formation energy of 0.031 eV per atom and 16.6 Å³ per atom, and is listed with 9 atoms in its primitive cell. On its own mesh of k-points, that structure's gap is zero in r²SCAN.", "No lower state came from starting with parallel spins."]}, "run_times": {"relaxation_and_ground_state": ["The learned potential PET-MAD, first guess at the structure, which DFT may not use (9 atoms): 17 s on 4 vCPUs (AMD EPYC).", "r²SCAN single point, 2 runs (9 atoms): 16 s (240 k-points, light settings) and 30 s (80 k-points, spin-polarised) on 4 vCPUs (Intel Xeon).", "r²SCAN single point, 3 runs (9 atoms): from 9 s (648 k-points) to 20 s (240 k-points, spin-polarised, light settings) on 16 vCPUs, summing to 45 s.", "r²SCAN relaxation, 2 runs (9 atoms): 21 s (270 k-points, 7 steps) and 35 s (648 k-points, 5 steps) on 16 vCPUs (Intel Xeon).", "r²SCAN single point with band energies (9 atoms, 320 k-points, bands at 431 k-points): 14 s on 16 vCPUs (AMD EPYC).", "Together these used 35 vCPU-minutes."]}}